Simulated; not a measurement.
{"formula": "Ra2LuPaO6", "space_group": "Fm-3m", "property": "relaxed structure and formation energy", "method": {"name": "r²SCAN", "program": "dft", "known_error": "On compounds of Pa to Cm in our tests, with or without rVV10, it missed over 50 measured formation enthalpies by 0.07 to 0.08 eV per atom and 147 volumes by 2.2% on average."}, "notes": ["A learned potential took the relaxation's first steps, and DFT finished it. No distortion of lower symmetry was looked for, except any that an order of spins or orbitals brings, so the crystal may be unstable against one.", "The values with spin–orbit coupling rest on a further run, with no atom moved. All the others leave it out. With Pa to Cm we haven't tested the coupling's effect on the formation energy against measurement, and it can differ much between functionals and between programs.", "The hull is built from a list of measured and predicted phases of these elements, in the same method. Most of those were relaxed by a learned potential and then loosely by DFT, which in a few left the potential's cell as it was.", "In our tests the cohesive energies of Th to Cm missed by up to 1 eV per atom.", "The formation energy is relative to bcc Ra, hcp Lu (ferromagnetic in r²SCAN, unlike the real metal; the moments lower that metal by about 25 meV per Lu atom), tetragonal Pa and O₂ molecules.", "Our list of phases has no other structure of this formula, so none was compared.", "Nearly all the compounds of Ra from which the hull is built are copies of like elements' compounds, so a missing competing phase is likelier than usual.", "Few compounds of Pa have been made, so a missing competing phase is likelier than usual.", "Radium and protactinium have no stable isotopes, so this crystal is radioactive.", "Where empty 5f levels set the gap, that in r²SCAN can be far narrower than a hybrid functional's, and we haven't tested it against measurement.", "With spin–orbit coupling a gap in r²SCAN is usually too narrow, so it needn't be nearer the real one than the gap without."], "values": {"formation_energy_eV_per_atom": -3.587, "energy_above_hull_meV_per_atom": 0, "cohesive_energy_eV_per_atom": 6.65, "band_gap_eV": 3.64, "gap_is_direct": false, "least_direct_gap_eV": 3.67, "density_g_per_cm3": 9.33, "volume_Å3_per_atom": 16.98, "magnetic_order": "none", "formation_energy_with_spin_orbit_eV_per_atom": -3.595, "band_gap_with_spin_orbit_eV": 3.31, "least_direct_gap_with_spin_orbit_eV": 3.35, "dimensions_of_bonding": 3, "is_polar": false, "nearest_neighbours_Å": {"Pa–O": 2.18, "Lu–O": 2.21, "Ra–O": 3.11}, "neighbours": {"Ra": "12 O at 3.11 Å [RaO₁₂ cuboctahedron]", "Lu": "6 O at 2.21 Å [LuO₆ octahedron]", "Pa": "6 O at 2.18 Å [PaO₆ octahedron]", "O": "1 Pa at 2.18 Å, 1 Lu at 2.21 Å and 4 Ra at 3.11 Å"}, "shortest_distances_of_other_pairs_Å": {"Ra–Lu": 3.81, "Ra–Pa": 3.81}, "lowest_mixture_of_other_formulas": [{"formula": "Ra2Pa2O7", "space_group": "Imma", "share_of_atoms": 0.55, "formation_energy_eV_per_atom": -3.631, "structure_is_by_analogy": true}, {"formula": "Ra3Lu4O9", "space_group": "R-3", "share_of_atoms": 0.4, "formation_energy_eV_per_atom": -3.423, "structure_is_by_analogy": true}, {"formula": "RaO", "space_group": "Fm-3m", "share_of_atoms": 0.05, "formation_energy_eV_per_atom": -2.527, "structure_is_by_analogy": true}], "energy_above_that_mixture_meV_per_atom": -94}, "structure": {"cell": {"a": 8.79}, "sites": [["Ra", "8c", 0.25, 0.25, 0.25], ["Lu", "4a", 0, 0, 0], ["Pa", "4b", 0.5, 0.5, 0.5], ["O", "24e", 0.2519, 0, 0]], "relaxed_in": "r²SCAN", "before_relaxation": {"source": "a guess, made by putting other elements into another crystal's structure, with its cell estimated from like compounds, by learned potentials and a fit to DFT's volumes", "space_group": "Fm-3m", "cell": {"a": 8.82}, "sites": [["Ra", "8c", 0.25, 0.25, 0.25], ["Lu", "4a", 0, 0, 0], ["Pa", "4b", 0.5, 0.5, 0.5], ["O", "24e", 0.2504, 0, 0]]}}, "notes_on_the_results": {"notes": ["Through its 12 O, Ra shares faces with 6 Ra, 4 Lu and 4 Pa, and corners with 12 Ra. Through its 6 O, Lu shares faces with 8 Ra, and corners with 6 Pa. Through its 6 O, Pa shares faces with 8 Ra, and corners with 6 Lu.", "The relaxed crystal is itself among the listed phases, one built by analogy with a form of Ba₂TmPaO₆.", "No moments survive from a start with parallel spins.", "The band gap is indirect, from a point near k = (1, 0.29, 0) to Γ. The least direct gap lies at X. Here k is in the reciprocal axes of the conventional cell."]}, "run_times": {"relaxation_and_ground_state": ["The learned potential PET-MAD, first guess at the structure, which DFT may not use (10 atoms): 13 s on 4 vCPUs (AMD EPYC).", "r²SCAN single point, 3 runs (10 atoms): from 7 s (4×4×4 k-mesh) to 20 s (4×4×4 k-mesh, spin-polarised) on 4 vCPUs (Intel Xeon), summing to 42 s.", "r²SCAN relaxation (10 atoms, 4×4×4 k-mesh, 4 steps): 24 s on 4 vCPUs (Intel Xeon).", "r²SCAN single point with band energies, 2 runs (10 atoms, 4×4×4 k-mesh): 10 s (bands at 33 k-points) and 12 s (bands at 23 k-points) on 4 vCPUs (Intel Xeon).", "r²SCAN+SOC single point with band energies (10 atoms, 4×4×4 k-mesh, bands at 8 k-points): 68 s on 4 vCPUs (Intel Xeon).", "r²SCAN+SOC single point with band energies (10 atoms, 4×4×4 k-mesh, with a search for the band edges over many further k-points): 31 s on 16 vCPUs (AMD EPYC).", "Together these used 20 vCPU-minutes."]}}